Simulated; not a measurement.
{"formula": "AlAs", "space_group": "P6_3mc", "property": "Seebeck coefficient against doping and temperature", "of": {"carriers": "electrons"}, "method": {"name": "Boltzmann equation at a constant relaxation time, on r²SCAN's bands with spin–orbit coupling", "program": "The DFT code and BoltzTraP2 26.3.1", "known_error": "In our only tests with gaps over 1 eV in r²SCAN, on three oxides and TiCoSb, whose gaps reach 2.2 eV, it fell short of all 14 measured coefficients, typically by a third."}, "notes": ["BoltzTraP2 interpolated the bands from 332 k-points that symmetry leaves distinct, and misses further points near the edges by about 1 meV.", "Each mass is that of one parabolic band with as many electrons and the same conductivity or Seebeck coefficient.", "The values without an axis are for grains of all orientations side by side.", "While one sign of carrier conducts, the coefficient depends on how the relaxation time changes with energy, and not on its length. The second set of values has scattering in proportion to the density of states, which in doped crystals missed measurements by more, nearly always falling short, and sometimes had the wrong sign.", "The highest power factor is sought among the dopings of 10¹⁷ to 10²¹ per cm³ that give the coefficient the carriers' own sign, and leave the Fermi level within 0.5 eV of the gap.", "Doping only moves the Fermi level in the static crystal's bands, which is crude at 10²¹ per cm³. Phonon drag and polarons are left out, and whether the crystal can be so doped or so heated isn't calculated.", "The remaining notes are on the crystal's structure and ground state.", "The gap in r²SCAN is typically 20 to 30% too narrow, by our tests."], "structure": {"cell": {"a": 4.007, "c": 6.586}, "sites": [["Al", "2b", "1/3", "2/3", 0], ["As", "2b", "1/3", "2/3", 0.3744]], "relaxed_in": "r²SCAN", "starting_structure": "a calculated one from the Alexandria database"}, "values": {"net_doping_per_cm3": [1e+18, 1e+19, 1e+20, 1e+21], "seebeck_coefficient_microvolt_per_K": {"300 K": [-591, -393, -204, -60], "600 K": [-679, -481, -285, -110], "900 K": [-728, -530, -333, -148]}, "seebeck_coefficient_with_scattering_by_density_of_states_microvolt_per_K": {"300 K": [-537, -341, -160, -46], "600 K": [-633, -436, -243, -86], "900 K": [-687, -489, -293, -118]}, "seebeck_coefficient_by_axis_microvolt_per_K": {"a": {"300 K": [-601, -404, -213, -67], "600 K": [-689, -491, -295, -117], "900 K": [-738, -539, -342, -155]}, "c": {"300 K": [-572, -375, -188, -42], "600 K": [-655, -457, -262, -89], "900 K": [-703, -505, -309, -128]}}, "conductivity_over_relaxation_time_1e18_per_ohm_m_s": {"300 K": [0.089, 0.89, 8.7, 80], "600 K": [0.084, 0.84, 8.3, 78], "900 K": [0.08, 0.8, 7.9, 76]}, "conductivity_over_relaxation_time_by_axis_1e18_per_ohm_m_s": {"a": {"300 K": [0.085, 0.85, 8.6, 88], "600 K": [0.087, 0.87, 8.7, 88], "900 K": [0.087, 0.87, 8.7, 86]}, "c": {"300 K": [0.097, 0.97, 9.0, 63], "600 K": [0.078, 0.78, 7.5, 58], "900 K": [0.066, 0.66, 6.5, 54]}}, "fermi_level_above_the_conduction_band_bottom_eV": {"300 K": [-0.11, -0.05, 0.02, 0.16], "600 K": [-0.28, -0.16, -0.03, 0.15], "900 K": [-0.47, -0.29, -0.11, 0.13]}, "conductivity_mass_in_electron_masses": {"300 K": [0.32, 0.32, 0.32, 0.35], "600 K": [0.34, 0.34, 0.34, 0.36], "900 K": [0.35, 0.35, 0.35, 0.37]}, "seebeck_mass_in_electron_masses": {"300 K": [2.1, 2.1, 2.1, 2.1], "600 K": [2.1, 2.1, 2.1, 2.0], "900 K": [2.1, 2.1, 2.0, 2.0]}, "highest_power_factor_over_relaxation_time_1e10_W_per_m_K2_s": {"300 K": 41, "600 K": 100, "900 K": 170}, "doping_at_that_power_factor_per_cm3": {"300 K": 3e+20, "600 K": 6e+20, "900 K": 1e+21}, "seebeck_coefficient_at_that_power_factor_microvolt_per_K": {"300 K": -135, "600 K": -149, "900 K": -151}, "gap_of_these_bands_eV": 2.03}, "ground_state": {"method": "r²SCAN", "program": "dft", "energy_above_hull_meV_per_atom": 6, "magnetic_order": "none"}, "notes_on_the_results": {"notes": ["The bands have a gap of 2.03 eV, against a gap of 2.13 eV without spin–orbit coupling.", "Within 0.3 eV of their bottom, the conduction bands have minima at a point near k = (0.5, 0, 0.37) (6 valleys), at M (3 valleys, 0.01 eV higher), at Γ (one valley, 0.17 eV higher), at L (3 valleys, in one spin–orbit branch, 0.23 eV higher) and further off at other points. Here k is in the reciprocal axes of the conventional cell. Valleys with a barrier of under 15 meV between them count as one. Where the coupling parts the spins, a valley that is named for a point may lie beside it.", "The remaining notes are on the crystal's structure and ground state.", "The crystal lies 6 meV per atom above another structure of this formula, a measured one (COD 1540257) in space group F-43m."]}, "run_times": {"this_property": ["r²SCAN+SOC single point with band energies (4 atoms, 144 k-points, bands at 48 k-points): 13 s on 4 vCPUs (AMD EPYC).", "r²SCAN+SOC single point with band energies, 2 runs (4 atoms, 144 k-points): 6 s (bands at 131 k-points) and 7 s (bands at 189 k-points) on 16 vCPUs (AMD EPYC).", "BoltzTraP2, band interpolation and Boltzmann transport (4 atoms, 14 bands, 332 irreducible k-points): 10 s on 4 vCPUs (Intel Xeon).", "BoltzTraP2, band interpolation and search for valleys (4 atoms, 14 bands, 332 irreducible k-points): 5 s on 4 vCPUs (Intel Xeon).", "Together these used 5.3 vCPU-minutes."]}}